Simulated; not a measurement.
{"formula": "LaI", "space_group": "P6_3/mmc", "property": "surface energy and work function", "of": {"face": "(1 0 -1 1)", "termination": "half a plane of La, with I at 1.34 Å beneath it as cut"}, "method": {"name": "r²SCAN+rVV10 on a slab", "program": "dft", "known_error": "In our r²SCAN tests, work functions were 0.2 eV too low on average and up to 0.7 (37 faces of 16 crystals), and five elements' mean surface energies within 21% of measurement; compounds' are untested."}, "notes": ["The surface stress is rough: in our test on one face of a metal, it went from 0.8 to 1.9 N/m with the mesh and the thickness.", "The cut leaves half of one plane on each side, and a face that ends in a whole plane can have very different values.", "The cut breaks 12.3 La–I (3.33 Å) and 9.8 La–La (3.94 Å) bonds per nm², for the two new faces together.", "The slab is bare and stoichiometric. A learned potential (PET-OMat) chose its cut and starting positions, from which r²SCAN+rVV10 relaxed it. A reconstruction may have been missed, and no other thickness was tried.", "The values leave out spin–orbit coupling."], "values": {"surface_energy_J_per_m2": 0.68, "work_function_eV": 2.72, "tensile_surface_stress_averaged_over_directions_N_per_m": 0.5, "outer_atoms_move_out_from_slab_middle_A": {"La": -0.23}}, "structure": {"cell": {"a": 3.945, "c": 9.733}, "sites": [["La", "2a", 0, 0, 0], ["I", "2c", "1/3", "2/3", 0.25]], "relaxed_in": "r²SCAN+rVV10", "starting_structure": "a measured one from the Crystallography Open Database", "slab": {"atoms": 40, "thickness_A": 16.1, "surface_cell": {"a": 3.94, "b": 20.63, "gamma": 90.0}}}, "ground_state": {"method": "r²SCAN+rVV10", "program": "dft", "energy_above_hull_meV_per_atom": 0, "magnetic_order": "none"}, "notes_on_the_results": {"notes": ["Another cut of this face gives 0.69 J/m², as the mean of its two sides."]}, "run_times": {"this_property": ["The learned potential PET-OMat, first guess at the structure, which DFT may not use (4 atoms): 7 s on 4 vCPUs (Intel Xeon).", "The learned potential PET-OMat, screening and relaxations of candidate slabs, 3 runs (at most 112 atoms): from 18 s (1 face) to 67 s (13 faces) on 16 vCPUs, summing to 1.9 min.", "r²SCAN+rVV10 relaxation in a fixed cell, 4 runs (cell with vacuum): from 30 s (20 atoms, 40 k-points, 4 steps) to 2.2 min (40 atoms, 20 k-points, 5 steps) on 16 vCPUs (AMD EPYC), summing to 5.0 min.", "r²SCAN+rVV10 single point, 6 runs: from 18 s (8 atoms, 784 k-points) to 96 s (40 atoms, 42 k-points, cell with vacuum) on 16 vCPUs (AMD EPYC), summing to 5.2 min.", "r²SCAN+rVV10 single point, 2 runs (4 atoms): 83 s (1,596 k-points) and 2.3 min (1,764 k-points) on 4 vCPUs (AMD EPYC).", "Together these used 3.5 vCPU-hours.", "These runs were for 4 cuts of its faces together."]}}